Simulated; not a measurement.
{"formula": "Ag3As", "space_group": "Pm-3m", "property": "relaxed structure and formation energy", "method": {"name": "r²SCAN", "program": "dft", "known_error": "On compounds other than oxides and halides in our tests, it missed measured formation enthalpies by 0.06 eV per atom and volumes by 1.6% on average. Its competing phases and elements may have used any of our builds. Put on one zero, their energies agreed within 0.13 meV per atom in nine of ten, but about one magnetic run in fifty ended in another state."}, "notes": ["A learned potential took the relaxation's first steps, and DFT finished it. No distortion of lower symmetry was looked for, except any that an order of spins or orbitals brings, so the crystal may be unstable against one.", "The hull is built from a list of measured and predicted phases of these elements, in the same method. Most of those were relaxed by a learned potential and then loosely by DFT, which in a few left the potential's cell as it was.", "In our tests the cohesive energies of 22 transition metals missed by 0.4 eV per atom on average, and a compound carries its elements' errors in proportion.", "The states at the Fermi level are averaged over about 0.1 eV.", "The formation energy is relative to fcc Ag and black As (not its usual form)."], "structure": {"cell": {"a": 4.132}, "sites": [["Ag", "3c", 0, 0.5, 0.5], ["As", "1a", 0, 0, 0]], "relaxed_in": "r²SCAN", "before_relaxation": {"source": "a calculated one from the Alexandria database", "space_group": "Pm-3m", "cell": {"a": 4.173}, "sites": [["Ag", "3c", 0, 0.5, 0.5], ["As", "1a", 0, 0, 0]]}}, "values": {"formation_energy_eV_per_atom": 0.097, "energy_above_hull_meV_per_atom": 97, "cohesive_energy_eV_per_atom": 2.77, "band_gap_eV": 0.0, "states_at_fermi_level_per_eV_per_atom": 0.3, "unenhanced_sommerfeld_coefficient_mJ_per_K2_per_mol_of_atoms": 0.71, "density_g_per_cm3": 9.38, "volume_Å3_per_atom": 17.64, "magnetic_order": "none", "dimensions_of_bonding": 3, "is_polar": false, "nearest_neighbours_Å": {"Ag–Ag": 2.92, "Ag–As": 2.92}, "neighbours": {"Ag": "8 Ag at 2.92 Å and 4 As at 2.92 Å", "As": "12 Ag at 2.92 Å [AsAg₁₂ cuboctahedron]"}, "lowest_mixture_of_other_formulas": [{"formula": "Ag", "share_of_atoms": 0.75}, {"formula": "As", "share_of_atoms": 0.25}], "energy_above_that_mixture_meV_per_atom": 97}, "notes_on_the_results": {"notes": ["Through its 4 As, Ag shares edges with 12 Ag, and corners with 20 Ag (Ag–As–Ag 120 to 180°).", "Another structure of this formula, one built by analogy with a form of Ag₃Sb, in space group Pmmn, lies 11 meV per atom below the crystal. That structure has a formation energy of 0.086 eV per atom and 17.8 Å³ per atom, and is listed with 8 atoms in its primitive cell. On its own mesh of k-points, that structure's gap is zero in r²SCAN.", "No lower state came from starting with parallel spins."]}, "run_times": {"relaxation_and_ground_state": ["The learned potential PET-MAD, first guess at the structure, which DFT may not use (4 atoms): 13 s on 4 vCPUs (AMD EPYC).", "r²SCAN single point, 4 runs (4 atoms): from 4 s (128 k-points, spin-polarised) to 5 s (500 k-points, spin-polarised, light settings) on 4 vCPUs (AMD EPYC), summing to 18 s.", "r²SCAN relaxation, 2 runs (4 atoms): 8 s (9×9×9 k-mesh, 4 steps) and 12 s (3,456 k-points, 5 steps) on 4 vCPUs (AMD EPYC).", "r²SCAN single point with band energies (4 atoms, 686 k-points, bands at 118 k-points): 4 s on 4 vCPUs (AMD EPYC).", "Together these used 3.7 vCPU-minutes."]}}